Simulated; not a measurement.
{"formula": "BiCu3O2(SeO3)2Cl", "space_group": "Pmmn", "property": "the electronic and static permittivities, Born charges and optical vibrations at Γ", "method": {"name": "the dielectric response, starting from the crystal as relaxed in HSE06+D3", "program": "our DFT code", "as_run": ["Our DFT code calculated the response to a field and the vibrations at Γ by perturbation theory in HSE06+D3, for the relaxed crystal, in its magnetic order. The force constants come from a coarser k-mesh than usual, on which soft polar vibrations come out too soft."], "in_general": "Perturbation theory gives the electronic permittivity and, except in most magnets, the Born charges. Where it can't take the ground state's functional, another stands in. Harmonic vibrations give the ions' part. Against measurements, r²SCAN's electronic permittivity was typically 5% off (HSE06's 2%), at worst 31% high or 66% low, and the top frequency 3%. Across 120 crystals, r²SCAN's static permittivity was typically 4% off below 20, and 21% above. Our DFT code gives the electrons' response and force constants. A repeat uses VASP. Our own scripts take slopes where runs give only forces or Berry phases, impose symmetry and sum rules, find the modes, and apply Gonze and Lee's formulas."}, "notes": ["Our DFT code calculated the response to a field and the vibrations at Γ by perturbation theory in HSE06+D3, for the relaxed crystal, in its magnetic order. The force constants come from a coarser k-mesh than usual, on which soft polar vibrations come out too soft."], "caution": "Some of these results are doubtful; see the notes after them.", "values": {"electronic_permittivity": null, "static_permittivity": null, "refractive_index": null, "birefringence": null, "lowest_optical_vibration_at_Γ_in_cm⁻¹": null, "highest_vibration_at_Γ_without_the_longitudinal_shift_in_cm⁻¹": null, "highest_vibration_at_Γ_with_the_longitudinal_shift_in_cm⁻¹": null}, "structure": {"origin_choice": 2, "cell": {"a": 6.313, "b": 9.576, "c": 7.162}, "sites": [["Bi", "2a", 0.25, 0.25, 0.2449], ["Cu", "2a", 0.25, 0.25, 0.7915], ["Cu", "4c", 0, 0, 0], ["Se", "4e", 0.25, 0.558, 0.6063], ["Cl", "2b", 0.25, 0.75, 0.149], ["O", "4e", 0.25, 0.1133, 0.9909], ["O", "4e", 0.25, 0.1163, 0.586], ["O", "8g", 0.0415, 0.584, 0.7519]], "relaxed_in": "HSE06+D3", "starting_structure": "a measured one from the Crystallography Open Database"}, "notes_on_the_results": {"notes": ["This tool's values are printed only as calculated, and are too unsure to count as results. It has a soft vibration that may be polar, which may need a finer k-mesh than is used for a cell of this size.", "Electronic permittivity ε∞, with the ions held: 4.06 along a, 4.04 along b and 3.70 along c, with a mean of 3.93. Well below the gap and above the vibrations, the mean gives a refractive index of 1.983, and the birefringence is 0.090. Light that passes straight through the layers has indices of 2.010 and 2.014, which differ by 0.003.", "Born charges in e, as means over directions, with their range over an element's sites: Bi +4.91, Cu +1.95, Se +2.89, Cl −1.42, O −1.92 to −1.81.", "The static permittivity is too unsure to count as a result. A polar vibration, at 22i cm⁻¹, is too near zero to tell whether the crystal would distort, since for such a vibration a real frequency under 60 cm⁻¹ can't be told from an imaginary one. From the electrons and the real vibrations alone, the static permittivity would be 11.0 along a, 64.2 along b and 8.14 along c, with a mean of 27.8.", "Optical vibrations at Γ, without the longitudinal shift, run from 22i to 887 cm⁻¹, and number 87. The lowest one's kinetic energy is 71% Cl and 28% Cu, and the highest one's 88% O and 11% Se. With the field that a long polar wave brings, the highest frequency in any direction is 888 cm⁻¹.", "By site, the lowest vibration's kinetic energy is 71% Cl and 18% Cu2."], "on_the_method": {"caveats": ["This tool's values are printed only as calculated, and are too unsure to count as results. It has a soft vibration that may be polar, which may need a finer k-mesh than is used for a cell of this size.", "The static permittivity is too unsure to count as a result. A polar vibration, at 22i cm⁻¹, is too near zero to tell whether the crystal would distort, since for such a vibration a real frequency under 60 cm⁻¹ can't be told from an imaginary one."]}}, "run_times": {"this_calculation": ["Our DFT code, HSE06+D3 DFPT Γ-point phonons with their ground state (30 atoms, 12 k-points, spin-polarised): 69 min on 32 vCPUs (AMD EPYC).", "Our DFT code, HSE06 single point (30 atoms, 24 k-points, spin-polarised): 82 s on 16 vCPUs (AMD EPYC).", "Our DFT code, HSE06 DFPT permittivity and Born charges with their ground state (30 atoms, 24 k-points, spin-polarised): 33 min on 32 vCPUs (AMD EPYC).", "Together these used 55 vCPU-hours."]}}